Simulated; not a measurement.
{"formula": "Ca2RhN2", "space_group": "C2/m", "property": "plasma frequency and Fermi velocity", "method": {"name": "r²SCAN", "program": "The DFT code and BoltzTraP2 26.3.1", "known_error": "In our tests on 28 metals, its plasma frequencies missed the measured ones by 13% in the median and were mostly too high, most of all in the magnets Fe and FeSn, at 1.7 and 2.6 times the measured."}, "notes": ["BoltzTraP2 interpolated the bands from 8247 irreducible k-points. The sums over the Fermi surface are at 300 K, without spin–orbit coupling, averaged over magnetic domains. The plasma frequency is Drude's, unscreened. All electrons are taken to have one mean free path λ, which isn't calculated. Correlations that make electrons heavier are left out.", "These are the figures of the magnetic order that is given, and can change much with that order.", "The remaining notes are on the crystal's structure and ground state.", "r²SCAN can give a metal moments that are too large, or that the real one lacks, and can choose the wrong order."], "caution": "Some of these results are doubtful; see the notes after them.", "values": {"plasma_frequency_eV": 0.87, "rms_fermi_velocity_1e5_m_per_s": 1.64, "resistivity_times_mean_free_path_1e-16_ohm_m2": 124, "lowest_plasma_frequency_eV": 0.44, "highest_plasma_frequency_eV": 1.29, "resistivity_times_mean_free_path_along_best_axis_1e-16_ohm_m2": 63.3, "resistivity_times_mean_free_path_along_worst_axis_1e-16_ohm_m2": 339}, "structure": {"cell": {"a": 10.948, "b": 4.93, "c": 6.781, "beta": 120.54}, "sites": [["Ca", "4i", 0.0386, 0, 0.2676], ["Ca", "4i", 0.3196, 0, 0.9007], ["Rh", "4i", 0.3667, 0, 0.3884], ["N", "4i", 0.1825, 0, 0.099], ["N", "4i", 0.4778, 0, 0.7146]], "relaxed_in": "r²SCAN", "starting_structure": "a calculated one from the Alexandria database"}, "ground_state": {"method": "r²SCAN", "program": "dft", "energy_above_hull_meV_per_atom": 51, "magnetic_order": "antiferromagnetic"}, "notes_on_the_results": {"notes": ["The plasma frequency is 1.29 eV at 6° from the normal to the bc plane, 0.65 at 6° from c and 0.44 along b, with a root mean square of 0.87. On their own k-mesh, these sums have 0.17 states per eV and atom at the Fermi level.", "The resistivity times λ is 63.3 × 10⁻¹⁶ Ω m² normal to the bc plane, 184 along c and 339 along b, with a harmonic mean of 124.", "In this method it has few carriers, whose number rests on a slight overlap of the bands, so these figures are only rough.", "The remaining notes are on the crystal's structure and ground state.", "In its magnetic order, a distortion strains the crystal by up to 0.2%, which is averaged out in the structure that is given.", "The ground state's bands, in r²SCAN, touch or overlap only slightly, and that functional can close a real gap.", "The ground state leaves out spin–orbit coupling, which is strong on Rh, and can change or remove the moments, and with them the order and any gap."]}, "run_times": {"this_property": ["r²SCAN single point with band energies, 27 runs (20 atoms, 288 k-points, spin-polarised): from 81 s (bands at 136 k-points) to 3.6 min (bands at 555 k-points) on 16 vCPUs (Intel Xeon), summing to 67 min.", "BoltzTraP2, band interpolation and Boltzmann transport, 4 runs (20 atoms, 12 bands): from 3 s (136 irreducible k-points) to 36 s (2,774 irreducible k-points) on 4 vCPUs (Intel Xeon), summing to 49 s.", "BoltzTraP2, band interpolation and Boltzmann transport (20 atoms, 12 bands, 8,247 irreducible k-points): 2.5 min on 32 vCPUs (Intel Xeon).", "Together these used 19 vCPU-hours."]}}